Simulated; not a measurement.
{"formula": "Sr2CaI6", "space_group": "C2/m", "property": "one free layer's structure and bands, and the energy to peel it off the crystal", "method": {"name": "r²SCAN+rVV10, with HSE06 for the gap that is marked so", "program": "dft", "known_error": "In our tests its exfoliation energies lay within the wide scatter of measurements for three crystals and 35% under the one measurement for a fourth, the gaps of 11 monolayers were on average a fifth narrower than tunnelling spectra give on a substrate (which itself narrows them), and the ionisation energies of three dichalcogenides were within 0.15 eV of the usual values on a substrate, so that with the narrow gaps their affinities came out 0.4 to 0.6 eV too large, while wide-gap BN's ionisation energy was 1.5 eV too small. Those tests were all without HSE06."}, "notes": ["Here k is in the reciprocal vectors of the layer's cell.", "The layer's other figures leave out spin–orbit coupling.", "The shortest contact between the crystal's layers is I–I.", "The layer was relaxed with about 14 Å of vacuum between its images, keeping its symmetry, and wasn't tested for distortions or unstable vibrations. Its cell is converged to about 0.3% by its stress, with any steps made between relaxations in fixed cells.", "The space group and the ground state are the bulk crystal's, as are the sizes of the errors in the later notes, though their warnings about the method hold for the layer too.", "The remaining notes are on the crystal's structure and ground state.", "The gap of a halide in r²SCAN+rVV10 is typically 25 to 35% too narrow, by our tests.", "With spin–orbit coupling a gap in r²SCAN+rVV10 is usually too narrow, so it needn't be nearer the real one than the gap without."], "caution": "Some of these results are doubtful; see the notes after them.", "structure": {"free_layer": {"layer_group_in_its_standard_setting": "c2/m11", "cell": {"a": 4.644, "b": 12.33, "gamma": 100.86}, "columns": ["element", "x", "y", "height_Å"], "atoms": [["Sr", 0.6649, 0.3298, -0.006], ["Sr", 0.3351, 0.6702, 0.006], ["Ca", 0.0, 0.0, 0.0], ["I", 0.2228, 0.4455, -1.838], ["I", 0.894, 0.7879, -1.801], ["I", 0.5508, 0.1016, -1.76], ["I", 0.4492, 0.8984, 1.76], ["I", 0.1061, 0.2121, 1.801], ["I", 0.7772, 0.5545, 1.838]], "relaxed_in": "r²SCAN+rVV10"}, "bulk_crystal": {"cell": {"a": 19.337, "b": 4.654, "c": 8.851, "beta": 98.27}, "sites": [["Sr", "4i", 0.3341, 0, 0.6728], ["Ca", "2a", 0, 0, 0], ["I", "4i", 0.1638, 0, 0.0672], ["I", "4i", 0.1633, 0, 0.5855], ["I", "4i", 0.4955, 0, 0.2405]], "relaxed_in": "r²SCAN+rVV10", "starting_structure": "a calculated one from the Alexandria database"}}, "values": {"exfoliation_energy_meV_per_Å2": 9.4, "exfoliation_energy_meV_per_atom": 59, "layer_band_gap_eV": 4.55, "layer_gap_is_direct": null, "layer_least_direct_gap_eV": 4.63, "layer_least_direct_gap_at": "a point near k = (0, 0.22)", "layer_band_gap_hse06_eV": 5.15, "layer_band_gap_with_spin_orbit_eV": 4.22, "layer_ionisation_energy_eV": 7.15, "layer_electron_affinity_eV": 2.6, "layer_magnetic_order": "none", "layer_thickness_between_outermost_nuclei_Å": 3.68, "layer_strain_when_freed_percent": -0.2, "layer_spacing_in_the_crystal_Å": 6.98, "shortest_contact_between_layers_Å": 4.26}, "ground_state": {"method": "r²SCAN+rVV10", "program": "dft", "energy_above_hull_meV_per_atom": 14, "magnetic_order": "none"}, "notes_on_the_results": {"notes": ["The layer's gap comes out indirect, with its valence top at Γ and its conduction bottom at k = (0, 0.5), but by under 0.1 eV, too little for the method to settle.", "In HSE06, by the DFT code, at the same positions and without spin–orbit coupling, the layer's gap is 5.15 eV, direct or nearly so. The crystal's gap in HSE06 is 4.55 eV.", "In the DFT code's r²SCAN+rVV10, the layer's gap is 4.22 eV with spin–orbit coupling and 4.55 eV without."]}, "run_times": {"this_property": ["r²SCAN+rVV10 single point, 12 runs (9 atoms): from 17 s (40 k-points) to 24 s (10 k-points, cell with vacuum) on 4 vCPUs (Intel Xeon), summing to 3.7 min.", "r²SCAN+rVV10 relaxation in a fixed cell, 4 runs (9 atoms, 10 k-points, cell with vacuum): from 6 s (4 steps) to 14 s (5 steps) on 16 vCPUs, summing to 42 s.", "r²SCAN+rVV10 single point with band energies, 4 runs (9 atoms, 10 k-points, cell with vacuum): from 20 s (bands at 88 k-points) to 48 s (bands at 109 k-points) on 16 vCPUs, summing to 2.5 min.", "HSE06 single point with band energies (9 atoms, 5 k-points, bands at 6 k-points, cell with vacuum): 20 s on 32 vCPUs (Intel Xeon).", "HSE06 single point with band energies (9 atoms, 15 k-points, bands at 3 k-points): 22 s on 16 vCPUs (Intel Xeon).", "r²SCAN+rVV10+SOC single point with band energies, 2 runs (9 atoms, 10 k-points, cell with vacuum): 27 s (with a search for the band edges over many further k-points) and 28 s (bands at 11 k-points) on 16 vCPUs (Intel Xeon).", "Together these used 98 vCPU-minutes."]}}